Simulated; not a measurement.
{"formula": "InSiSe3", "space_group": "C2/m", "property": "point defect", "of": {"defect": "interstitial H"}, "method": {"name": "r²SCAN+rVV10 supercell at one k-point, searched from several starting structures in PBEsol, corrected for its size, and set against HSE06's band edges", "program": "VASP 6.6.1, with our DFT code for the band edges and the permittivity, and pydefect 0.10.1 for the correction", "known_error": "Hydrogen's levels were 0.07 eV from measured ones on average in eight semiconductors; formation energies were 0.5 eV off for Schottky and Frenkel pairs, nearly all in halides, and a like calculation of neutral oxygen vacancies was 0.8 eV off."}, "notes": ["Charges from +1 to −1 were calculated, in a supercell of 50 atoms whose images lie 10.4 Å apart. There, at one mean-value k-point, away from Γ, VASP relaxed 14 defect structures with PBEsol, and then, with r²SCAN+rVV10, the best at each charge that the defect held. A relaxation stops, often at its first step in the second functional, once it is predicted to gain under 4 meV more in the first or 8 meV in the second, and that gain is counted. One that runs out of steps may have up to 50 meV left. The size correction (after Kumagai and Oba) uses a static permittivity of 8.6 to 19.3 by axis.", "H₂ is taken as no richer than at 1000 K and 1 bar, and all else is at 0 K.", "Only its likeliest places were calculated, so a lower one may have been missed. Only the nearest neighbours are listed, so longer bonds may be left out."], "caution": "The crystal's structure or ground state is in some doubt; see the notes after the results.", "values": {"host_band_gap_eV": 1.25, "stable_charges": [1, -1], "transition_levels": [{"charges": "+1/-1", "above_valence_band_eV": 0.65, "below_conduction_band_eV": 0.61}], "formation_energy_with_fermi_level_at_valence_band_top_eV": {"+1": 0.92, "0": 1.95, "-1": 2.22}, "formation_energy_with_fermi_level_in_mid_gap_eV": 1.55, "growth_for_these_energies": {"favours_the_defect": "most", "chemical_potentials_from_elements_at_0_K_eV": {"H": -0.71}, "in_equilibrium_with": ["H₂ gas at 1000 K and 1 bar"]}, "capture_of_a_carrier": {"charge_before": 0, "captures": "electron", "zero_phonon_line_eV": 0.99, "relaxation_energy_eV": 0.76, "mean_phonon_energy_meV": null, "huang_rhys_factor": null, "classical_barrier_to_nonradiative_capture_eV": null, "emission_peak_if_radiative_eV": null, "emission_width_at_300_K_eV": null}}, "structure": {"cell": {"a": 13.063, "b": 3.724, "c": 10.424, "beta": 91.78}, "sites": [["In", "4i", 0.0912, 0, 0.4362], ["Si", "4i", 0.403, 0, 0.2054], ["Se", "4i", 0.1432, 0, 0.9197], ["Se", "4i", 0.3118, 0, 0.3888], ["Se", "4i", 0.4239, 0, 0.7574]], "relaxed_in": "r²SCAN+rVV10", "starting_structure": "a calculated one from the Alexandria database"}, "ground_state": {"method": "r²SCAN+rVV10", "program": "our DFT code", "energy_above_hull_meV_per_atom": 112, "magnetic_order": "none"}, "notes_on_the_results": {"notes": ["Aligned by the mean electrostatic potential, HSE06's valence-band top lies 0.16 eV below r²SCAN+rVV10's, and its conduction-band bottom 0.20 eV above r²SCAN+rVV10's, whose gap is 0.90 eV with the supercell's settings. Unless it is said below, a deep level stays put while those edges move, so its depth changes by that edge's shift.", "The level (+1/−1) takes more than one electron at once (negative U), and there the charge 0 lies 0.38 eV higher.", "At a charge of +1, it has 1 Se at 1.57 Å. At a charge of −1, it has 1 Si at 1.47 Å.", "At a charge of 0 the defect can capture an electron from the conduction-band bottom, which frees 0.99 eV. The atoms then rearrange, by 11.8 amu^½ Å in mass-weighted distance, and give 0.76 eV to phonons, so the emission peaks at 0.23 eV. An atom moves by 1.5 Å or more, so that distance is too long if a like site lies nearer. By the forces that set off that motion, the phonons' mean energy is 15 meV, and so the Huang–Rhys factor is 50. That makes the band 0.25 eV wide at half its height in the cold, and 0.47 eV at 300 K. The two states' parabolas cross 0.02 eV up, which is the classical barrier to capture without light. Any error in HSE06's gap passes into these energies. This capture is at the level (0/−1), 0.27 eV above the valence-band top and 0.99 eV below the conduction-band bottom. That isn't among the levels above, since the state at a charge of 0 misses being stable by 0.38 eV where it comes nearest. In that state, with one unpaired electron and 42% of the atoms' spin on four Si and one Se, it has 1 Se at 1.54 Å. One pair of parabolas doesn't describe so long a move, so the phonons' energy, the Huang–Rhys factor and the barrier can't be trusted. By these energies so much of what the capture frees goes to phonons that it would hardly give light, so its peak and width are only for information. In our tests in GaN, this method's emission peaks were 0.15 to 0.9 eV too low.", "The remaining notes are on the crystal's structure and ground state.", "The crystal lies 112 meV per atom above another structure of this formula, one built by analogy with a form of InSiTe₃, in space group P-31m.", "At its size, the gap in r²SCAN+rVV10 is typically 20 to 40% too narrow, by our tests, and can be under half the real one."]}, "run_times": {"this_property": ["Our DFT code, r²SCAN single point, 2 runs (10 atoms): 14 s (40 k-points) and 23 s (160 k-points) on 4 vCPUs (AMD EPYC).", "Our DFT code, r²SCAN single point with band energies (10 atoms, 40 k-points, bands at 100 k-points): 13 s on 16 vCPUs (AMD EPYC).", "Our DFT code, r²SCAN single point with band energies, 2 runs (10 atoms, 40 k-points): 21 s (bands at 54 k-points) and 25 s (bands at 50 k-points) on 4 vCPUs (AMD EPYC).", "Our DFT code, HSE06 single point with band energies (10 atoms, 80 k-points, bands at 4 k-points): 3.2 min on 16 vCPUs (AMD EPYC).", "Our DFT code, r²SCAN single point with band energies (10 atoms, 96 k-points, bands at 4 k-points): 28 s on 4 vCPUs (Intel Xeon).", "Our DFT code, r²SCAN DFPT Γ-point phonons, permittivity and Born charges with their ground state (10 atoms, 96 k-points, further k-points of its own for the field's response): 44 s on 16 vCPUs (AMD EPYC).", "pydefect, finite-size charge corrections, 16 runs: 2 s each on 4 vCPUs (AMD EPYC), summing to 32 s.", "Its runs, timed or not, include those on the perfect crystal, and any on an element, but not those behind its hull of competing phases."]}}